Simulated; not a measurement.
{"film": "organosilicate glass (SiCOH) with two methyl groups to three Si", "gas": "HBr", "bond": "Si–CH₃", "reaction": "Si–CH₃ + HBr → Si–Br + CH₄", "method": "Plane-wave PAW DFT in VASP 6.6.1, at Γ, in fixed periodic cells with one molecule and no spin. The learned potential PET-MAD, with D3(BJ), proposed paths from each bond's roomiest sides, chose the bonds that DFT repeats, and chose the optimiser's steps. r²SCAN+rVV10 converged every minimum and saddle on its own forces at 400 eV, and relaxed down both sides of each saddle. Vibrations, and the energies that an outcome or a doubt quotes, are also at those settings. The other energies are single points at those structures, at 600 eV and with harder PAW datasets for most non-metals, in r²SCAN+rVV10, r²SCAN, rev-vdW-DF2 and PBE0-D3(BJ), of which the last three may prefer other structures. The top and the products were also tried as a triplet and with opposed spins, in r²SCAN+rVV10.", "cells": "The film is modelled by 5 periodic cells, with no surface, which were chosen from 12 for a low energy and a wide gap. Each was built from chosen groups, with no dangling bond, by Wooten, Winer and Weaire's bond switching on our own rough springs, at a chosen 1.45 g/cm³, so its chemistry is assumed, and a deposited film has more defects. The learned potential PET-MAD-S 1.6 then relaxed each, with or without a brief anneal, and kept whichever of 50 or more local disturbances lowered it, and r²SCAN+rVV10 relaxed it to zero stress. This record uses 3 of them, with their atoms relaxed again in VASP.", "atoms_in_a_cell": {"Si": 27, "C": 18, "O": 45, "H": 54}, "check_against_measurements": "These reactions missed our check against the literature, which is thin, and covers only H₂O and H₂ at Si–O, Ge–O, Si–Si and Si–N. With zero-point energies, r²SCAN+rVV10's lowest energies of reaction were 0.5 to 1.6 eV under four measured enthalpies, in silica, a sodium silicate and amorphous silicon, with one sign right. That mean error of 1.1 eV, or 530% of their size, misses both our first mark of 35% and the looser 0.3 eV that replaced it. Looking afterwards, we found each measured value between our lowest and typical ones, so these quickly made cells' most strained bonds are probably weaker than those that such measurements see. Only two of three measured orders were right, as H₂ came out harder to free from silicon than from its nitride. Two barriers met their mark of 25% on average, which says little: H₂'s release from silicon was 36% too high, and SiO₂'s typical barrier for H₂O matched a value that a model only extrapolates from the growth of cracks.", "known_errors": "In 14 such reactions of small molecules, all four functionals put the top too low against CCSD(T), by 0.16 to 0.23 eV on average (12 to 18%). So their agreement doesn't bound the error, and a rate may be 10³ to 10⁴ times too high at 25 °C, though tunnelling would raise the true one. Their energies of reaction were 0.03 to 0.05 eV off (4 to 8%). At 26 bonds in films, none of them a sulphide or selenide, our second DFT code agreed in r²SCAN+rVV10 to about 0.01 eV (1 to 2%). So did a 2×2×2 mesh, but for In₂O₃ and silicon's Si–Si, where it was 0.05 to 0.08 eV higher (3 to 13%). The search can miss the molecule's lowest pose near a bond, which leaves a barrier too low. The rest is by the learned potential. In a cell twice as wide, tops moved by 0.05 eV on average (3%) and products by 0.08 eV (13%), mostly down. The choice of random bonds leaves a typical value unsure by about 0.2 eV (11% of a top, and 27% of an energy of reaction), and a lowest value depends on these cells' few most strained bonds. In eight cases of silicon's compounds with no metal, a search with twice the effort moved no lowest or median top or energy of reaction by over 0.07 eV (7% of their mean size).", "definitions": "The molecule H–Y splits across one of the film's bonds M–X, to give M–Y and X–H. Here M is Si, X is C, and Y is the molecule's Br. Energies over the free gas include the strain of making room in a cell of fixed volume, which a surface would spare, and which can outweigh the bonds' own energies in a dense film or for a large molecule. The molecule reacts alone, inside the film. A second molecule, a surface, a charge or a radical can lower the barrier greatly. Other reactions, as where H goes to an atom that isn't bonded to M, weren't searched, and may be easier or end lower. These products too may lie lower once they have moved further apart. The top is the path's highest saddle, and the barrier counts from the lowest minimum found before it, which is usually the intact molecule near the bond or bound to M. Its way through the film to that minimum isn't included, and may be the slower step. The potential also proposed other forms of the molecule and of the products near the path's two ends, and the ways between those and the path weren't followed. The energy of reaction is that of the products' lowest form found, with the molecule that leaves taken to the gas. Where the film relaxed lower once the gas was taken away, energies count from that. Rates are for one bond, by harmonic transition-state theory, with no tunnelling or back reaction. Only the molecule, M, X and X's own H vibrate, none more softly than 60 cm⁻¹. A prefactor goes with the barrier as given, and so holds the zero-point term. The rate at 1 bar is the rate once there times the chance that a molecule is there, in equilibrium with an ideal gas, and free energies have each gas at 1 bar. The film needn't last at these temperatures.", "search": "The cells have 54 such bonds. The potential searched 24 at random, and 24 more whose tops or products were their cell's lowest in a quicker look at the rest. At the random ones it found a saddle at 24. Those counts aren't DFT's.", "summary_eV": {"the lowest top over the free gas": {"r²SCAN+rVV10": 1.18, "r²SCAN": 1.47, "rev-vdW-DF2": 1.21, "PBE0-D3(BJ)": 1.23}, "the barrier at the bond with the lowest top": {"r²SCAN+rVV10": 1.53, "r²SCAN": 1.56, "rev-vdW-DF2": 1.51, "PBE0-D3(BJ)": 1.59}, "the lowest energy of reaction": {"r²SCAN+rVV10": -1.1, "r²SCAN": -1.07, "rev-vdW-DF2": -1.04, "PBE0-D3(BJ)": -1.09}, "a typical top over the free gas": {"r²SCAN+rVV10": 1.44, "r²SCAN": 1.74, "rev-vdW-DF2": 1.5, "PBE0-D3(BJ)": 1.51, "note": "It's over 3 bonds. A doubt at one of them: The path's stretches weren't all joined by saddles' own descents, so it may have a further hump."}, "a typical barrier": {"r²SCAN+rVV10": 1.84, "r²SCAN": 1.87, "rev-vdW-DF2": 1.86, "PBE0-D3(BJ)": 1.91, "note": "It's over 3 bonds. A doubt at one of them: The path's stretches weren't all joined by saddles' own descents, so it may have a further hump."}, "a typical energy of reaction": {"r²SCAN+rVV10": -0.98, "r²SCAN": -0.95, "rev-vdW-DF2": -0.9, "PBE0-D3(BJ)": -0.97, "note": "It's over 3 bonds."}}, "methods_agree_on": {"the sign of the lowest energy of reaction": true, "the sign of a typical energy of reaction": true, "the order of the bonds' tops": true, "the order of their energies of reaction": true}, "bonds": [{"cell": 1, "atoms_M_and_X": [11, 40], "chosen_for": "a low top", "outcome": "The path has one saddle.", "over_the_free_gas_and_the_bare_film_eV": {"before the top": {"r²SCAN+rVV10": -0.36, "r²SCAN": -0.08, "rev-vdW-DF2": -0.3, "PBE0-D3(BJ)": -0.36}, "top": {"r²SCAN+rVV10": 1.18, "r²SCAN": 1.47, "rev-vdW-DF2": 1.21, "PBE0-D3(BJ)": 1.23}, "products": {"r²SCAN+rVV10": -0.97, "r²SCAN": -0.93, "rev-vdW-DF2": -0.91, "PBE0-D3(BJ)": -0.96}}, "barrier_eV": {"r²SCAN+rVV10": 1.53, "r²SCAN": 1.56, "rev-vdW-DF2": 1.51, "PBE0-D3(BJ)": 1.59}, "r²SCAN+rVV10": {"zero-point_energies_to_add_eV": {"before the top": 0.06, "top": 0.1, "products": 0.07}, "top's_imaginary_wavenumber_with_the_rest_of_the_film_held_per_cm": 157, "bare_film": {"M's_neighbours_Å": "O 1.63, O 1.63, O 1.63, C 1.83", "X's_neighbours_Å": "H 1.09, H 1.09, H 1.09, Si 1.83", "angles_at_X_from_M_degrees": [110, 110, 113], "distances_Å": {"M–X": 1.83}, "Bader_charges": {"M": 3.16, "X": -0.77}, "gap_at_Γ_eV": {"r²SCAN+rVV10": 6.13, "PBE0-D3(BJ)": 7.91}}, "before the top": {"distances_Å": {"M–X": 1.83, "M–Y": 3.82, "Y–H": 1.44, "X–H": 3.15}, "Bader_charges": {"M": 3.15, "X": -0.78, "Y": -0.23, "H": 0.22}, "Y's_neighbours_Å": "H 1.44", "gap_at_Γ_eV": {"r²SCAN+rVV10": 5.98, "PBE0-D3(BJ)": 7.65}}, "top": {"distances_Å": {"M–X": 2.28, "M–Y": 2.91, "Y–H": 2.23, "X–H": 1.16}, "Bader_charges": {"M": 3.15, "X": -0.31, "Y": -0.68, "H": -0.08}, "gap_at_Γ_eV": {"r²SCAN+rVV10": 4.18, "PBE0-D3(BJ)": 5.76}}, "products": {"distances_Å": {"M–Y": 2.2}, "Bader_charges": {"M": 3.16, "Y": -0.7}, "Y's_neighbours_Å": "Si 2.20", "gap_at_Γ_eV": {"r²SCAN+rVV10": 5.91, "PBE0-D3(BJ)": 7.55}}, "atoms_about_M_at_the_top_Å": "Si(M) 0.00 0.00 0.00; O -0.71 1.12 -0.86; O 0.33 0.14 1.55; O 1.39 -0.29 -0.78; H(H) -1.17 -1.33 -0.25; C(X) -0.43 -2.21 -0.40; H 0.34 -2.33 0.37; H -0.04 -2.31 -1.40; Br(Y) -2.73 -0.32 0.97; H -1.23 -2.93 -0.18; H -2.97 -1.03 -2.01; H -1.53 -2.24 2.73; H -3.80 2.09 -0.31; O 1.40 -4.50 -0.55", "rates": {"25 °C": {"log10_prefactor_per_s": 11.8, "log10_rate_once_there_per_s": -14.1, "log10_rate_at_1_bar_per_s": -16.2, "its_range_over_the_methods": [-21.2, -16.2], "free_energy_of_reaction_eV": -0.87}, "400 °C": {"log10_prefactor_per_s": 12.3, "log10_rate_once_there_per_s": 0.8, "log10_rate_at_1_bar_per_s": -4.1, "its_range_over_the_methods": [-6.3, -4.1], "free_energy_of_reaction_eV": -0.84}, "900 °C": {"log10_prefactor_per_s": 12.4, "log10_rate_once_there_per_s": 5.8, "log10_rate_at_1_bar_per_s": 0.2, "its_range_over_the_methods": [-1.1, 0.2], "free_energy_of_reaction_eV": -0.77}}}}, {"cell": 1, "atoms_M_and_X": [18, 34], "chosen_for": "being typical", "outcome": "The path has one saddle. The barrier counts from another minimum of the molecule's, which lies 0.02 eV under the path's start.", "over_the_free_gas_and_the_bare_film_eV": {"before the top": {"r²SCAN+rVV10": -0.35, "r²SCAN": -0.08, "rev-vdW-DF2": -0.3, "PBE0-D3(BJ)": -0.35}, "top": {"r²SCAN+rVV10": 1.39, "r²SCAN": 1.7, "rev-vdW-DF2": 1.49, "PBE0-D3(BJ)": 1.45}, "products": {"r²SCAN+rVV10": -1.01, "r²SCAN": -0.97, "rev-vdW-DF2": -0.94, "PBE0-D3(BJ)": -1.0}}, "barrier_eV": {"r²SCAN+rVV10": 1.74, "r²SCAN": 1.78, "rev-vdW-DF2": 1.79, "PBE0-D3(BJ)": 1.8}, "r²SCAN+rVV10": {"zero-point_energies_to_add_eV": {"before the top": 0.06, "top": 0.1, "products": 0.08}, "top's_imaginary_wavenumber_with_the_rest_of_the_film_held_per_cm": 280, "bare_film": {"M's_neighbours_Å": "O 1.62, O 1.63, O 1.63, C 1.85", "X's_neighbours_Å": "H 1.09, H 1.09, H 1.10, Si 1.85", "angles_at_X_from_M_degrees": [108, 112, 113], "distances_Å": {"M–X": 1.85}, "Bader_charges": {"M": 3.15, "X": -0.79}, "gap_at_Γ_eV": {"r²SCAN+rVV10": 6.13, "PBE0-D3(BJ)": 7.91}}, "before the top": {"distances_Å": {"M–X": 1.85, "M–Y": 3.9, "Y–H": 1.44, "X–H": 4.14}, "Bader_charges": {"M": 3.15, "X": -0.78, "Y": -0.23, "H": 0.22}, "Y's_neighbours_Å": "H 1.44", "gap_at_Γ_eV": {"r²SCAN+rVV10": 5.98, "PBE0-D3(BJ)": 7.66}}, "top": {"distances_Å": {"M–X": 2.13, "M–Y": 3.47, "Y–H": 2.55, "X–H": 1.13}, "Bader_charges": {"M": 3.2, "X": -0.57, "Y": -0.78, "H": 0.16}, "gap_at_Γ_eV": {"r²SCAN+rVV10": 3.78, "PBE0-D3(BJ)": 5.31}}, "products": {"distances_Å": {"M–Y": 2.21}, "Bader_charges": {"M": 3.16, "Y": -0.7}, "Y's_neighbours_Å": "Si 2.21", "gap_at_Γ_eV": {"r²SCAN+rVV10": 5.97, "PBE0-D3(BJ)": 7.61}}, "atoms_about_M_at_the_top_Å": "Si(M) 0.00 0.00 0.00; O 1.54 -0.32 0.12; O -0.92 -0.72 1.07; O -0.35 1.55 -0.12; H(H) 0.37 -0.87 -1.68; H -1.50 -0.63 -1.27; C(X) -0.65 -0.50 -1.96; H -0.69 0.43 -2.52; Si 2.47 -0.79 1.40; H -0.83 -1.40 -2.58; Br(Y) 0.50 -3.30 -0.94; H -2.88 1.22 -1.76; H 1.56 -3.02 1.80; O 2.68 -0.08 -3.03; H -1.51 -3.62 1.20; H -1.18 -5.31 -1.31; H 2.18 -5.24 -1.89", "rates": {"25 °C": {"log10_prefactor_per_s": 11.8, "log10_rate_once_there_per_s": -17.7, "log10_rate_at_1_bar_per_s": -20.0, "its_range_over_the_methods": [-25.2, -20.0], "free_energy_of_reaction_eV": -0.88}, "400 °C": {"log10_prefactor_per_s": 12.2, "log10_rate_once_there_per_s": -0.8, "log10_rate_at_1_bar_per_s": -5.9, "its_range_over_the_methods": [-8.2, -5.9], "free_energy_of_reaction_eV": -0.81}, "900 °C": {"log10_prefactor_per_s": 12.4, "log10_rate_once_there_per_s": 4.9, "log10_rate_at_1_bar_per_s": -1.0, "its_range_over_the_methods": [-2.4, -1.0], "free_energy_of_reaction_eV": -0.7}}}, "doubts": ["Some of these results are doubtful; see the notes after them."], "notes_on_the_results": {"doubts": ["The path's stretches weren't all joined by saddles' own descents, so it may have a further hump."]}}, {"cell": 1, "atoms_M_and_X": [25, 45], "chosen_for": "a low top", "outcome": "The path has one saddle.", "over_the_free_gas_and_the_bare_film_eV": {"before the top": {"r²SCAN+rVV10": -0.35, "r²SCAN": -0.08, "rev-vdW-DF2": -0.31, "PBE0-D3(BJ)": -0.35}, "top": {"r²SCAN+rVV10": 1.19, "r²SCAN": 1.47, "rev-vdW-DF2": 1.2, "PBE0-D3(BJ)": 1.26}, "products": {"r²SCAN+rVV10": -1.09, "r²SCAN": -1.06, "rev-vdW-DF2": -1.02, "PBE0-D3(BJ)": -1.07}}, "barrier_eV": {"r²SCAN+rVV10": 1.54, "r²SCAN": 1.55, "rev-vdW-DF2": 1.51, "PBE0-D3(BJ)": 1.62}, "r²SCAN+rVV10": {"zero-point_energies_to_add_eV": {"before the top": 0.05, "top": 0.09, "products": 0.08}, "top's_imaginary_wavenumber_with_the_rest_of_the_film_held_per_cm": 150, "bare_film": {"M's_neighbours_Å": "O 1.62, O 1.62, O 1.63, C 1.85", "X's_neighbours_Å": "H 1.09, H 1.10, H 1.10, Si 1.85", "angles_at_X_from_M_degrees": [110, 111, 112], "distances_Å": {"M–X": 1.85}, "Bader_charges": {"M": 3.15, "X": -0.74}, "gap_at_Γ_eV": {"r²SCAN+rVV10": 6.13, "PBE0-D3(BJ)": 7.91}}, "before the top": {"distances_Å": {"M–X": 1.85, "M–Y": 4.02, "Y–H": 1.44, "X–H": 3.46}, "Bader_charges": {"M": 3.15, "X": -0.73, "Y": -0.22, "H": 0.22}, "Y's_neighbours_Å": "H 1.44", "gap_at_Γ_eV": {"r²SCAN+rVV10": 5.99, "PBE0-D3(BJ)": 7.67}}, "top": {"distances_Å": {"M–X": 2.32, "M–Y": 3.11, "Y–H": 2.18, "X–H": 1.18}, "Bader_charges": {"M": 3.16, "X": -0.3, "Y": -0.7, "H": -0.02}, "gap_at_Γ_eV": {"r²SCAN+rVV10": 3.9, "PBE0-D3(BJ)": 5.45}}, "products": {"distances_Å": {"M–Y": 2.22}, "Bader_charges": {"M": 3.15, "Y": -0.72}, "Y's_neighbours_Å": "Si 2.22", "gap_at_Γ_eV": {"r²SCAN+rVV10": 6.06, "PBE0-D3(BJ)": 7.72}}, "atoms_about_M_at_the_top_Å": "Si(M) 0.00 0.00 0.00; O 1.40 -0.65 -0.28; O -0.97 0.39 -1.18; O 0.13 1.31 0.91; H(H) -0.93 -1.35 0.82; C(X) -0.82 -0.98 1.94; H 0.19 -0.87 2.33; H -1.48 -0.16 2.21; Br(Y) -1.19 -2.75 -0.83; H -1.23 -1.94 2.28; O -3.34 0.02 -0.14; H -3.70 -2.89 0.52; H 0.11 -5.17 -0.15", "rates": {"25 °C": {"log10_prefactor_per_s": 11.9, "log10_rate_once_there_per_s": -14.2, "log10_rate_at_1_bar_per_s": -16.1, "its_range_over_the_methods": [-20.9, -16.1], "free_energy_of_reaction_eV": -0.97}, "400 °C": {"log10_prefactor_per_s": 12.3, "log10_rate_once_there_per_s": 0.7, "log10_rate_at_1_bar_per_s": -4.1, "its_range_over_the_methods": [-6.2, -4.1], "free_energy_of_reaction_eV": -0.93}, "900 °C": {"log10_prefactor_per_s": 12.4, "log10_rate_once_there_per_s": 5.7, "log10_rate_at_1_bar_per_s": 0.2, "its_range_over_the_methods": [-1.1, 0.2], "free_energy_of_reaction_eV": -0.84}}}}, {"cell": 2, "atoms_M_and_X": [8, 30], "chosen_for": "low products", "outcome": "The path has one saddle.", "over_the_free_gas_and_the_bare_film_eV": {"before the top": {"r²SCAN+rVV10": -0.11, "r²SCAN": 0.17, "rev-vdW-DF2": -0.08, "PBE0-D3(BJ)": -0.1}, "top": {"r²SCAN+rVV10": 1.5, "r²SCAN": 1.78, "rev-vdW-DF2": 1.49, "PBE0-D3(BJ)": 1.59}, "products": {"r²SCAN+rVV10": -1.1, "r²SCAN": -1.07, "rev-vdW-DF2": -1.04, "PBE0-D3(BJ)": -1.09}}, "barrier_eV": {"r²SCAN+rVV10": 1.61, "r²SCAN": 1.61, "rev-vdW-DF2": 1.57, "PBE0-D3(BJ)": 1.69}, "r²SCAN+rVV10": {"zero-point_energies_to_add_eV": {"before the top": 0.06, "top": 0.09, "products": 0.08}, "top's_imaginary_wavenumber_with_the_rest_of_the_film_held_per_cm": 175, "bare_film": {"M's_neighbours_Å": "O 1.62, O 1.62, O 1.63, C 1.85", "X's_neighbours_Å": "H 1.09, H 1.09, H 1.10, Si 1.85", "angles_at_X_from_M_degrees": [111, 111, 111], "distances_Å": {"M–X": 1.85}, "Bader_charges": {"M": 3.16, "X": -0.72}, "gap_at_Γ_eV": {"r²SCAN+rVV10": 6.23, "PBE0-D3(BJ)": 7.97}}, "before the top": {"distances_Å": {"M–X": 1.84, "M–Y": 4.01, "Y–H": 1.44, "X–H": 2.85}, "Bader_charges": {"M": 3.15, "X": -0.75, "Y": -0.21, "H": 0.21}, "Y's_neighbours_Å": "H 1.44", "gap_at_Γ_eV": {"r²SCAN+rVV10": 5.91, "PBE0-D3(BJ)": 7.53}}, "top": {"distances_Å": {"M–X": 2.36, "M–Y": 3.35, "Y–H": 2.14, "X–H": 1.19}, "Bader_charges": {"M": 3.16, "X": -0.28, "Y": -0.71, "H": -0.06}, "gap_at_Γ_eV": {"r²SCAN+rVV10": 3.25, "PBE0-D3(BJ)": 4.81}}, "products": {"distances_Å": {"M–Y": 2.22}, "Bader_charges": {"M": 3.16, "Y": -0.72}, "Y's_neighbours_Å": "Si 2.22", "gap_at_Γ_eV": {"r²SCAN+rVV10": 6.18, "PBE0-D3(BJ)": 7.79}}, "atoms_about_M_at_the_top_Å": "Si(M) 0.00 0.00 0.00; O -0.35 -0.42 1.49; O 1.56 0.09 -0.23; O -0.80 -0.88 -1.05; H(H) -0.56 1.74 -0.19; C(X) -0.20 1.96 -1.30; H 0.12 1.23 -2.05; H 0.61 2.66 -1.10; H -1.12 2.45 -1.63; Br(Y) -1.09 2.72 1.63; H 0.56 1.93 3.84; H -0.38 4.91 -1.81; H -2.85 4.59 2.62", "rates": {"25 °C": {"log10_prefactor_per_s": 12.1, "log10_rate_once_there_per_s": -15.1, "log10_rate_at_1_bar_per_s": -21.5, "its_range_over_the_methods": [-26.4, -21.5], "free_energy_of_reaction_eV": -0.99}, "400 °C": {"log10_prefactor_per_s": 12.4, "log10_rate_once_there_per_s": 0.3, "log10_rate_at_1_bar_per_s": -6.6, "its_range_over_the_methods": [-8.7, -6.6], "free_energy_of_reaction_eV": -0.95}, "900 °C": {"log10_prefactor_per_s": 12.4, "log10_rate_once_there_per_s": 5.5, "log10_rate_at_1_bar_per_s": -1.4, "its_range_over_the_methods": [-2.6, -1.4], "free_energy_of_reaction_eV": -0.86}}}}, {"cell": 2, "atoms_M_and_X": [12, 43], "chosen_for": "being typical", "outcome": "The path has one saddle. The barrier counts from another minimum of the molecule's, which lies 0.08 eV under the path's start.", "over_the_free_gas_and_the_bare_film_eV": {"before the top": {"r²SCAN+rVV10": -0.39, "r²SCAN": -0.11, "rev-vdW-DF2": -0.36, "PBE0-D3(BJ)": -0.4}, "top": {"r²SCAN+rVV10": 1.39, "r²SCAN": 1.68, "rev-vdW-DF2": 1.45, "PBE0-D3(BJ)": 1.46}, "products": {"r²SCAN+rVV10": -0.99, "r²SCAN": -0.97, "rev-vdW-DF2": -0.92, "PBE0-D3(BJ)": -1.0}}, "barrier_eV": {"r²SCAN+rVV10": 1.78, "r²SCAN": 1.8, "rev-vdW-DF2": 1.81, "PBE0-D3(BJ)": 1.86}, "r²SCAN+rVV10": {"zero-point_energies_to_add_eV": {"before the top": 0.04, "top": 0.07, "products": 0.08}, "top's_imaginary_wavenumber_with_the_rest_of_the_film_held_per_cm": 223, "bare_film": {"M's_neighbours_Å": "O 1.63, O 1.64, O 1.64, C 1.84", "X's_neighbours_Å": "H 1.09, H 1.09, H 1.10, Si 1.84", "angles_at_X_from_M_degrees": [110, 112, 112], "distances_Å": {"M–X": 1.84}, "Bader_charges": {"M": 3.15, "X": -0.74}, "gap_at_Γ_eV": {"r²SCAN+rVV10": 6.23, "PBE0-D3(BJ)": 7.97}}, "before the top": {"distances_Å": {"M–X": 1.84, "M–Y": 6.22, "Y–H": 1.44, "X–H": 5.52}, "Bader_charges": {"M": 3.15, "X": -0.74, "Y": -0.19, "H": 0.2}, "Y's_neighbours_Å": "H 1.44", "gap_at_Γ_eV": {"r²SCAN+rVV10": 5.5, "PBE0-D3(BJ)": 7.09}}, "top": {"distances_Å": {"M–X": 2.19, "M–Y": 2.85, "Y–H": 2.01, "X–H": 1.2}, "Bader_charges": {"M": 3.15, "X": -0.44, "Y": -0.64, "H": 0.08}, "gap_at_Γ_eV": {"r²SCAN+rVV10": 4.42, "PBE0-D3(BJ)": 5.94}}, "products": {"distances_Å": {"M–Y": 2.2}, "Bader_charges": {"M": 3.14, "Y": -0.7}, "Y's_neighbours_Å": "Si 2.20", "gap_at_Γ_eV": {"r²SCAN+rVV10": 6.08, "PBE0-D3(BJ)": 7.68}}, "atoms_about_M_at_the_top_Å": "Si(M) 0.00 0.00 0.00; O 1.56 0.16 0.29; O -1.10 0.00 1.17; O -0.14 -1.48 -0.68; H(H) -0.54 1.41 -0.97; C(X) -0.64 0.74 -1.96; H 0.26 0.30 -2.36; H -1.52 0.11 -2.06; Br(Y) -0.07 2.82 0.39; H -0.79 1.70 -2.47; H -2.66 3.83 0.92; H -0.30 0.33 -4.88", "rates": {"25 °C": {"log10_prefactor_per_s": 11.9, "log10_rate_once_there_per_s": -18.2, "log10_rate_at_1_bar_per_s": -19.4, "its_range_over_the_methods": [-24.4, -19.4], "free_energy_of_reaction_eV": -0.87}, "400 °C": {"log10_prefactor_per_s": 12.0, "log10_rate_once_there_per_s": -1.3, "log10_rate_at_1_bar_per_s": -5.6, "its_range_over_the_methods": [-7.8, -5.6], "free_energy_of_reaction_eV": -0.82}, "900 °C": {"log10_prefactor_per_s": 12.0, "log10_rate_once_there_per_s": 4.4, "log10_rate_at_1_bar_per_s": -0.8, "its_range_over_the_methods": [-2.1, -0.8], "free_energy_of_reaction_eV": -0.72}}}}, {"cell": 3, "atoms_M_and_X": [5, 28], "chosen_for": "being typical", "outcome": "The path has one saddle.", "over_the_free_gas_and_the_bare_film_eV": {"before the top": {"r²SCAN+rVV10": -0.44, "r²SCAN": -0.2, "rev-vdW-DF2": -0.4, "PBE0-D3(BJ)": -0.45}, "top": {"r²SCAN+rVV10": 1.55, "r²SCAN": 1.83, "rev-vdW-DF2": 1.57, "PBE0-D3(BJ)": 1.61}, "products": {"r²SCAN+rVV10": -0.93, "r²SCAN": -0.9, "rev-vdW-DF2": -0.85, "PBE0-D3(BJ)": -0.91}}, "barrier_eV": {"r²SCAN+rVV10": 1.99, "r²SCAN": 2.03, "rev-vdW-DF2": 1.97, "PBE0-D3(BJ)": 2.06}, "r²SCAN+rVV10": {"zero-point_energies_to_add_eV": {"before the top": 0.05, "top": 0.07, "products": 0.09}, "top's_imaginary_wavenumber_with_the_rest_of_the_film_held_per_cm": 208, "bare_film": {"M's_neighbours_Å": "O 1.62, O 1.63, O 1.64, C 1.83", "X's_neighbours_Å": "H 1.09, H 1.09, H 1.10, Si 1.83", "angles_at_X_from_M_degrees": [109, 110, 113], "distances_Å": {"M–X": 1.83}, "Bader_charges": {"M": 3.15, "X": -0.7}, "gap_at_Γ_eV": {"r²SCAN+rVV10": 6.12, "PBE0-D3(BJ)": 7.88}}, "before the top": {"distances_Å": {"M–X": 1.82, "M–Y": 4.18, "Y–H": 1.45, "X–H": 2.94}, "Bader_charges": {"M": 3.15, "X": -0.83, "Y": -0.25, "H": 0.24}, "Y's_neighbours_Å": "H 1.45", "gap_at_Γ_eV": {"r²SCAN+rVV10": 5.98, "PBE0-D3(BJ)": 7.68}}, "top": {"distances_Å": {"M–X": 2.2, "M–Y": 2.8, "Y–H": 2.03, "X–H": 1.2}, "Bader_charges": {"M": 3.15, "X": -0.44, "Y": -0.63, "H": 0.02}, "other_bonds_changed": {"made": {"Si(M)–H(H)": 1}}, "gap_at_Γ_eV": {"r²SCAN+rVV10": 4.53, "PBE0-D3(BJ)": 6.1}}, "products": {"distances_Å": {"M–Y": 2.19}, "Bader_charges": {"M": 3.15, "Y": -0.7}, "Y's_neighbours_Å": "Si 2.19", "gap_at_Γ_eV": {"r²SCAN+rVV10": 6.11, "PBE0-D3(BJ)": 7.87}}, "atoms_about_M_at_the_top_Å": "Si(M) 0.00 0.00 0.00; O -1.01 1.15 0.47; O -0.35 -0.97 -1.25; O 1.33 0.79 -0.51; H(H) 0.22 -1.12 1.34; C(X) 1.39 -0.88 1.47; H 1.72 0.11 1.78; H 2.04 -1.34 0.73; Br(Y) -1.71 -1.74 1.36; Si -1.41 -0.75 -2.46; H 1.32 -1.52 2.36; H -3.93 -0.04 1.81; H -0.90 -2.21 3.99; H 2.53 -3.48 2.42", "rates": {"25 °C": {"log10_prefactor_per_s": 11.8, "log10_rate_once_there_per_s": -21.8, "log10_rate_at_1_bar_per_s": -22.6, "its_range_over_the_methods": [-27.2, -22.6], "free_energy_of_reaction_eV": -0.79}, "400 °C": {"log10_prefactor_per_s": 12.0, "log10_rate_once_there_per_s": -2.9, "log10_rate_at_1_bar_per_s": -7.3, "its_range_over_the_methods": [-9.3, -7.3], "free_energy_of_reaction_eV": -0.71}, "900 °C": {"log10_prefactor_per_s": 12.0, "log10_rate_once_there_per_s": 3.5, "log10_rate_at_1_bar_per_s": -2.0, "its_range_over_the_methods": [-3.1, -2.0], "free_energy_of_reaction_eV": -0.58}}}}], "run_times": ["r²SCAN+rVV10 relaxation of the film alone, in VASP, 3 runs (144 atoms): 359 to 637 s each on 16 vCPUs (AMD EPYC, Intel Xeon).", "a search for the reaction's paths with the learned potential PET-MAD and D3(BJ), 3 runs (146 atoms): 6,081 to 8,633 s each on 8 vCPUs (AMD EPYC).", "r²SCAN+rVV10 search for the saddle and its two sides, in VASP, with the learned potential PET-MAD choosing the steps, 6 runs (146 atoms): 2,505 to 4,427 s each on 16 vCPUs (AMD EPYC, Intel Xeon).", "r²SCAN+rVV10 relaxation of the products, in VASP, with the learned potential PET-MAD choosing the steps, 12 runs (141 atoms): 162 to 1,289 s each on 16 vCPUs (AMD EPYC, Intel Xeon).", "single points in r²SCAN+rVV10, then rev-vdW-DF2, then r²SCAN, then PBE0-D3(BJ), in VASP, 23 runs (2 to 146 atoms): 166 to 2,046 s each on 16 vCPUs (AMD EPYC, Intel Xeon).", "r²SCAN+rVV10 vibrations of the reacting atoms, by finite differences, in VASP, 24 runs (141 to 146 atoms): 523 to 2,725 s each on 16 vCPUs (AMD EPYC, Intel Xeon).", "r²SCAN+rVV10 single points with no spin, opposed spins and as a triplet, in VASP, 12 runs (141 to 146 atoms): 394 to 1,500 s each on 16 vCPUs (AMD EPYC, Intel Xeon).", "r²SCAN+rVV10 relaxation of the film once the gas is taken out, in VASP, with the learned potential PET-MAD choosing the steps, 6 runs (144 atoms): 242 to 808 s each on 16 vCPUs (AMD EPYC, Intel Xeon).", "r²SCAN+rVV10 relaxation and vibrations of the free gas, in VASP, 2 runs (2 to 5 atoms): 370 to 632 s each on 16 vCPUs (AMD EPYC, Intel Xeon)."]}